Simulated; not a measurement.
{"formula": "IrPTe", "space_group": "P2_13", "property": "Seebeck coefficient against doping and temperature", "of": {"carriers": "electrons"}, "method": {"name": "Boltzmann equation at a constant relaxation time, on r²SCAN's bands with spin–orbit coupling", "program": "The DFT code and BoltzTraP2 26.3.1", "known_error": "In our only tests with gaps over 1 eV in r²SCAN, on three oxides and TiCoSb, whose gaps reach 2.2 eV, it fell short of all 14 measured coefficients, typically by a third."}, "notes": ["BoltzTraP2 interpolated the bands from 198 k-points that symmetry leaves distinct, and misses further points near the edges by about 2 meV.", "Each mass is that of one parabolic band with as many electrons and the same conductivity or Seebeck coefficient. Those are of the electrons alone, and count the undoped crystal's own among them.", "While one sign of carrier conducts, the coefficient depends on how the relaxation time changes with energy, and not on its length. The second set of values has scattering in proportion to the density of states, which in doped crystals missed measurements by more, nearly always falling short, and sometimes had the wrong sign.", "Doping only moves the Fermi level in the static crystal's bands, which is crude at 10²¹ per cm³. Phonon drag and polarons are left out, and whether the crystal can be so doped or so heated isn't calculated."], "caution": "Some of these results are doubtful; see the notes after them.", "structure": {"cell": {"a": 6.063}, "sites": [["Ir", "4a", 0.2702, 0.2702, 0.2702], ["P", "4a", 0.8686, 0.8686, 0.8686], ["Te", "4a", 0.6295, 0.6295, 0.6295]], "relaxed_in": "r²SCAN", "starting_structure": "a calculated one from the Alexandria database"}, "values": {"net_doping_per_cm3": [1e+18, 1e+19, 1e+20, 1e+21], "seebeck_coefficient_microvolt_per_K": {"300 K": [-442, -249, -91, -30], "600 K": [-536, -340, -160, -63], "900 K": [-506, -402, -217, -100]}, "seebeck_coefficient_with_scattering_by_density_of_states_microvolt_per_K": {"300 K": [-388, -198, -52, -6], "600 K": [-476, -280, -103, -9], "900 K": [-498, -331, -145, -18]}, "conductivity_over_relaxation_time_1e18_per_ohm_m_s": {"300 K": [0.039, 0.39, 3.6, 23], "600 K": [0.036, 0.35, 3.3, 23], "900 K": [0.035, 0.32, 3.0, 22]}, "undoped_seebeck_coefficient_microvolt_per_K": {"600 K": 308, "900 K": 172}, "undoped_seebeck_coefficient_with_scattering_by_density_of_states_microvolt_per_K": {"600 K": -246, "900 K": -235}, "undoped_conductivity_over_relaxation_time_1e18_per_ohm_m_s": {"600 K": 0.00034, "900 K": 0.017}, "undoped_carriers_of_each_sign_per_cm3": {"600 K": 3600000000000000.0, "900 K": 2.2e+17}, "fermi_level_above_the_conduction_band_bottom_eV": {"300 K": [-0.07, 0.0, 0.1, 0.39], "600 K": [-0.19, -0.07, 0.08, 0.38], "900 K": [-0.34, -0.17, 0.04, 0.35]}, "conductivity_mass_in_electron_masses": {"300 K": [0.72, 0.72, 0.79, 1.2], "600 K": [0.79, 0.8, 0.86, 1.2], "900 K": [0.89, 0.89, 0.94, 1.3]}, "seebeck_mass_in_electron_masses": {"300 K": [0.67, 0.67, 0.69, 1.0], "600 K": [0.7, 0.7, 0.72, 1.1], "900 K": [0.76, 0.77, 0.8, 1.2]}, "highest_power_factor_over_relaxation_time_1e10_W_per_m_K2_s": {"300 K": 3.2, "600 K": 9.0, "900 K": 22}, "doping_at_that_power_factor_per_cm3": {"300 K": 5e+19, "600 K": 1e+21, "900 K": 1e+21}, "seebeck_coefficient_at_that_power_factor_microvolt_per_K": {"300 K": -135, "600 K": -63, "900 K": -100}, "with_a_coefficient_of_at_least_100_microvolt_per_K": {"highest_power_factor_over_relaxation_time_1e10_W_per_m_K2_s": {"600 K": 8.6}, "doping_at_that_power_factor_per_cm3": {"600 K": 2e+20}, "seebeck_coefficient_at_that_power_factor_microvolt_per_K": {"600 K": -133}}, "gap_of_these_bands_eV": 1.03}, "ground_state": {"method": "r²SCAN", "program": "dft", "energy_above_hull_meV_per_atom": 7, "magnetic_order": "none"}, "notes_on_the_results": {"notes": ["The undoped crystal's own electrons and holes change the coefficient by 10 μV/K or more up to 10¹⁸ per cm³ at 900 K, and the second set's often at heavier doping and lower temperature too. Those values hang on the gap, and on giving electrons and holes the same relaxation time. r²SCAN usually makes a gap too narrow. HSE06 gives these bands a gap of 1.45 eV.", "The bands have a gap of 1.03 eV, against a gap of 1.12 eV without spin–orbit coupling.", "Within 0.3 eV of their bottom, the conduction bands have minima at Γ (one valley).", "The undoped values hang on the gap, and the coefficient above all on the assumption that electrons and holes have the same relaxation time. At 600 and 900 K the two sets disagree even in its sign, so the bands alone don't settle it. At 600 K they hold only for a perfect crystal, since a real one's defects can outnumber so few carriers. At 600 K the coefficient can be tens of μV/K off, since the sums count no state over 18 kT from the Fermi level. At 300 K the gap is too wide for the sums to give them.", "The highest power factor is sought among the dopings of 10¹⁷ to 10²¹ per cm³ that give the coefficient the carriers' own sign, and leave the Fermi level within 0.5 eV of the gap. At 600 and 900 K it is still rising at one of those limits. At 600 K its coefficient is under 100 μV/K in size, so the carriers' own conduction of heat would leave a poor thermoelectric.", "The remaining notes are on the crystal's structure and ground state.", "Learned potentials relaxed some other structures of this formula and put them higher, and DFT didn't calculate them, so one may still be lower.", "Without spin–orbit coupling, a narrow gap in r²SCAN of a compound of Sb, Te, Hg or Tl can be too wide as well as too narrow."]}, "run_times": {"this_property": ["r²SCAN+SOC single point with band energies, 3 runs (12 atoms, 54 k-points): from 21 s (bands at 22 k-points) to 70 s (bands at 119 k-points) on 16 vCPUs (Intel Xeon), summing to 2.5 min.", "BoltzTraP2, band interpolation and Boltzmann transport (12 atoms, 18 bands, 198 irreducible k-points): 6 s on 4 vCPUs (AMD EPYC).", "BoltzTraP2, band interpolation and search for valleys (12 atoms, 18 bands, 198 irreducible k-points): 2 s on 4 vCPUs (AMD EPYC).", "Together these used 40 vCPU-minutes."]}}